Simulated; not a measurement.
{"formula": "PbInNpCl6", "space_group": "P-31c", "property": "effective masses", "method": {"name": "r²SCAN+rVV10 without spin–orbit coupling or phonons, as the bare bands' conductivity masses, averaged over each edge's carriers at 300 K", "program": "The DFT code and BoltzTraP2 26.3.1"}, "notes": ["A carrier's mass is the harmonic mean over directions.", "The distance to the next band is the least at one k-point, among the states within 0.1 eV of the edge.", "A density-of-states mass is that of one band with both spins which would hold as many carriers.", "The moments are held in their order, which a real crystal may have lost at 300 K. Another order, even of nearly the same energy, can halve or double a heavy mass.", "Values are capped at 50 mₑ. A heavier mass is only rough, and the interpolation's noise can make it far too light.", "In reality an actinide's 5f bands are much changed by spin–orbit coupling and by correlation, which are left out, so the figures for any edge that is made of them are only a rough guide.", "Coordinates of k are in the reciprocal axes of the conventional cell.", "The remaining notes are on the crystal's structure and ground state.", "A partly filled 5f shell has several states in r²SCAN, and a calculation can end in one that is up to 0.1 eV per atom above the lowest, with another gap and another ranking of the magnetic orders.", "The ground state's moments on neptunium are the spins alone, without the orbital moments that spin–orbit coupling brings. The real moments on neptunium, and their order, may be quite different, or they may vanish.", "r²SCAN puts the filled 5f levels of neptunium too high and the empty ones too low, so the real gap may be much wider than r²SCAN's, as it was by 1.5 to 2 eV in our tests of three dioxides.", "With spin–orbit coupling a gap in r²SCAN+rVV10 is usually too narrow, so it needn't be nearer the real one than the gap without.", "r²SCAN+rVV10 can choose the wrong magnetic order, or give one to a crystal that really has none."], "caution": "Some of these results are doubtful; see the notes after them.", "values": {"electron_mass_mₑ": "over 50", "electron_masses_by_direction_mₑ": {"in the ab plane": 42, "along c": "over 50"}, "electron_density_of_states_mass_mₑ": 19, "effective_density_of_conduction_states_at_300_K_per_cm3": 2e+21, "conduction_bottom_at": "near k = (0.67, −0.33, 0.25)", "distance_to_the_next_conduction_band_of_its_spin_eV": 0.0, "distance_to_the_conduction_bottom_of_the_other_spin_eV": 0.67, "hole_mass_mₑ": 25, "hole_masses_by_direction_mₑ": {"in the ab plane": 25, "along c": 26}, "hole_density_of_states_mass_mₑ": 11, "effective_density_of_valence_states_at_300_K_per_cm3": 9.6e+20, "valence_top_at": "M", "distance_to_the_next_valence_band_of_its_spin_eV": 0.0, "distance_to_the_valence_top_of_the_other_spin_eV": 1.11}, "structure": {"cell": {"a": 7.473, "c": 12.303}, "sites": [["Pb", "2c", "1/3", "2/3", 0.25], ["In", "2b", 0, 0, 0], ["Np", "2d", "2/3", "1/3", 0.25], ["Cl", "12i", 0.0133, 0.3693, 0.6283]], "relaxed_in": "r²SCAN+rVV10", "starting_structure": "a calculated one from the Alexandria database"}, "ground_state": {"method": "r²SCAN+rVV10", "program": "dft", "energy_above_hull_meV_per_atom": 107, "magnetic_order": "ferromagnetic", "kind_of_order_is_decided_in_this_method": false}, "notes_on_the_results": {"notes": ["Electrons, whose edge lies at a point near k = (0.67, −0.33, 0.25): 41.5 mₑ in the ab plane and 560 along c, with a harmonic mean of 60. Their density-of-states mass, that of one band with both spins which would hold as many carriers as all their valleys do, is 18.7 mₑ. Two bands of one spin meet at the edge, to within 5 meV. The other spin's edge lies about 0.67 eV higher.", "HSE06 puts the conduction bottom at Γ, so the electrons' masses may differ from these.", "HSE06 puts the valence top at Γ, so the holes' masses may differ from these.", "The gap of these bands, 1.90 eV, is well under HSE06's, 3.44, so their edges may be other states than the real ones, or have other shapes.", "A check of the slopes at some points suggests that the interpolation makes the electrons about 13% too heavy.", "The remaining notes are on the crystal's structure and ground state.", "The magnetic order is undecided, since the lowest states are too close to rank with confidence.", "The magnetic order is in doubt, since the runs that ranked the orders may have filled the orbitals differently."], "on_the_method": {"known_error": "We have no test on magnets or on bands as narrow as its electrons' and holes', whose masses depend strongly on the functional, and whose real carriers often hop as small polarons."}}, "run_times": {"this_property": ["r²SCAN+rVV10 single point with band energies, 6 runs (18 atoms, 75 k-points, spin-polarised): from 53 s (bands at 3 k-points) to 7.0 min (bands at 320 k-points) on 16 vCPUs, summing to 17 min.", "BoltzTraP2, band interpolation and Boltzmann transport (18 atoms, 14 bands, 48 irreducible k-points): 6 s on 4 vCPUs (AMD EPYC).", "Together these used 4.6 vCPU-hours."]}}